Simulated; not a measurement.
{"formula": "FeZrTe2", "space_group": "Pmna", "property": "magnetic ground state among collinear orders", "method": {"name": "r²SCAN+rVV10", "program": "dft", "known_error": "On metals of V to Ni other than oxides and halides in our tests, it told rightly whether a magnet has a net moment or is an antiferromagnet in 82 of 96, made strong magnets' net moments 14% too large on average, and gave moments to 13 of 22 that have no magnetic order. Its competing phases and elements may have used any of our builds. Put on one zero, their energies agreed within 0.13 meV per atom in nine of ten, but about one magnetic run in fifty ended in another state."}, "notes": ["The moments are spins alone, and a site's is that within a sphere whose radius is about 0.4 of its atom's shortest bond.", "A label such as Te1 counts that element's sites, in the structure's order.", "The values with spin–orbit coupling rest on a further run, with no atom moved and the spins started along c. All the others leave it out.", "Plain r²SCAN's moments in the antiferromagnetic metals that we tested were about right where the measured ones are large, but 1 to 2 μB too high where those are about 2 μB or less. Plain r²SCAN also gives moments, small or large, to many metals that have no magnetic order.", "r²SCAN puts the magnetic metals Cr, Fe and Co too low in energy beside many of their compounds, so this crystal's energy above the hull may be too high."], "caution": "Some of these results are doubtful; see the notes after them.", "values": {"magnetic_order": "antiferromagnetic", "kind_of_order_is_decided_in_this_method": true, "net_moment_μB_per_formula_unit": 0.0, "site_moments_μB": {"Fe": [2.73, -2.73], "Zr": [0.29, -0.29], "Te1": [0.05, -0.05], "Te2": [0.04, -0.04]}, "with_spin_orbit": {"sizes_of_spin_moments_μB": {"Fe": 2.72, "Zr": 0.3}}, "without_it_on_the_same_k_points": {"sizes_of_spin_moments_μB": {"Fe": 2.72, "Zr": 0.3}}, "list_of_orders": [{"order": "the ground state's order (spins opposed in none of the Fe–Fe pairs at 3.01 Å, none at 4.26 Å and all at 5.82 Å)", "energy_meV_per_magnetic_atom": -5.4}, {"order": "parallel spins on Fe with Zr opposed", "energy_meV_per_magnetic_atom": 0}, {"order": "spins opposed in all of the Fe–Fe pairs at 3.01 Å, all at 4.26 Å and all at 5.82 Å", "energy_meV_per_magnetic_atom": 8.5}, {"order": "spins opposed in none of the Fe–Fe pairs at 3.01 Å, all at 4.26 Å and none at 5.82 Å", "energy_meV_per_magnetic_atom": 80}]}, "structure": {"cell": {"a": 8.321, "b": 7.412, "c": 6.651}, "sites": [["Fe", "4h", 0, 0.1449, 0.1494], ["Zr", "4e", 0.2791, 0, 0], ["Te", "4g", 0.25, 0.3303, 0.25], ["Te", "4h", 0, 0.2067, 0.7574]], "relaxed_in": "r²SCAN+rVV10", "starting_structure": "a calculated one from the Alexandria database"}, "ground_state": {"method": "r²SCAN+rVV10", "program": "dft", "energy_above_hull_meV_per_atom": 171}, "notes_on_the_results": {"notes": ["By their coarse meshes of k-points, the list's energies can be several meV off.", "Spins are parallel out to 5.13 Å, and opposed in all of the Fe–Fe pairs at 5.63 Å and in none at 5.74 Å. The spins form (010) layers 2.1 to 5.3 Å apart, two up and two down.", "This is the lowest state found from 26 collinear starts. The list's distances and energies, per Fe, are from rougher runs with fewer k-points, on one structure close to the final one. With the two compared states relaxed and with the full k-points, this state lies 4.5 meV per Fe below the state whose large Fe spins are parallel. The list leaves out further states, from +91 up."]}}